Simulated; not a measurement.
{"material": "amorphous Be₀.₅Si₀.₅O₁.₂₉N₀.₁₄ on Si", "family": "amorphous insulators on silicon, germanium and other cubic channels", "design": {"channel": "Si", "host": "Be", "guest": "Si", "share": 0.5, "nitrogen": 0.1}, "what": "one cell of amorphous Be₀.₅Si₀.₅O₁.₂₉N₀.₁₄", "formula": "Be27N8O69Si27", "method": "Quenched from the melt with the learned potential PET-MAD, which also gave the vibrations, and relaxed with its cell in r²SCAN (our DFT code). The gap with vibrations is from one snapshot, so its difference from the gap at rest is noisy. A gap is at Γ. It passes over one filled level for every 20 anions, and up to as many empty ones that are spread over fewer than ten atoms. The optical permittivity is from r²SCAN in VASP.", "check_against_measurements": {"summary": "This method failed its check, against internal photoemission from one group on 12 channels and photoemission from seven groups on silicon. Between channels, a change in the insulator's conduction edge over the channel's valence edge was 0.68 eV off (root mean square), where 0.5 was allowed and predicting no change gives 0.70. A change of insulator was 0.69 eV off for electrons, against 0.64, and 0.87 for holes, against 0.92. Without silica, both were about twice as far off as predicting no change. Against internal photoemission, the conduction edges of insulators other than silica lay 0.5 eV too low on silicon, on average, and 0.5 eV too high on germanium. Barriers for holes were 0.7 eV too high on average, and Al₂O₃'s and HfO₂'s on silicon 0.9 to 2.3 eV too high. Nine of the alloy channels weren't compared, SiGe among them. The channel's gap, which the barrier for electrons subtracts, is unchecked, as are the density, the permittivity and the bonds.", "properties": {}}, "caveats": ["By our own rule, a cell is partly crystallised if its cations' strongest Bragg peak is over half a perfect crystal's. Glassy ones have 0.15 to 0.4 of it, and some lie between.", "The hybrid's gaps of these glasses can miss those of real films by about 2 eV either way. Silica's is 9.9 eV against a measured 8.9 (Afanas'ev and Stesmans, 2000)."], "quench_ps": 14.1, "partly_crystallised": false, "density_g_cm3": 2.349, "optical_permittivity_zz": 2.469, "gap_ev": {"r2scan": 4.858, "hse06": 5.811, "dielectric_dependent_pbe0": 7.959, "dielectric_dependent_pbe0_with_vibrations": 8.248}, "cations": {"Be": {"anions_around": 3.333, "median_bond_angstrom": 1.604}, "Si": {"anions_around": 4.0, "median_bond_angstrom": 1.632}}, "largest_force_left_ev_angstrom": 0.042, "structure_from_learned_potential": {"lattice_angstrom": [[11.629, 0.0, 0.0], [0.0, 11.629, 0.0], [0.0, 0.0, 11.629]], "sites_fractional": [["Si", 0.8982, 0.1508, 0.1303], ["O", 0.4523, 0.6112, 0.5641], ["Si", 0.5058, 0.2177, 0.8182], ["Si", 0.2464, 0.7636, 0.97], ["O", 0.5455, 0.2525, 0.1135], ["O", 0.9452, 0.8746, 0.0043], ["Be", 0.3258, 0.1549, 0.1837], ["O", 0.1191, 0.3421, 0.6399], ["N", 0.357, 0.4632, 0.3959], ["O", 0.1795, 0.3377, 0.2902], ["Si", 0.2632, 0.1236, 0.5314], ["Si", 0.3869, 0.9107, 0.1316], ["Be", 0.3816, 0.5042, 0.5313], ["N", 0.207, 0.7305, 0.8271], ["O", 0.3264, 0.6533, 0.998], ["O", 0.848, 0.027, 0.1828], ["Si", 0.9927, 0.7445, 0.997], ["Be", 0.3696, 0.7165, 0.5321], ["O", 0.055, 0.7688, 0.4673], ["O", 0.8015, 0.8117, 0.6602], ["O", 0.7504, 0.9851, 0.3795], ["Si", 0.298, 0.3256, 0.3561], ["Si", 0.5581, 0.1124, 0.1461], ["O", 0.8706, 0.5309, 0.7437], ["Si", 0.9433, 0.7206, 0.4028], ["Si", 0.1635, 0.4706, 0.6081], ["Be", 0.2362, 0.5519, 0.4035], ["N", 0.9946, 0.0345, 0.3545], ["O", 0.3261, 0.01, 0.4632], ["O", 0.4685, 0.661, 0.3187], ["Si", 0.4341, 0.5293, 0.2868], ["Be", 0.2866, 0.223, 0.7694], ["O", 0.3933, 0.266, 0.2697], ["O", 0.675, 0.6231, 0.6556], ["Be", 0.7568, 0.4689, 0.9534], ["O", 0.1336, 0.0863, 0.5211], ["O", 0.9192, 0.9651, 0.7811], ["O", 0.2237, 0.0883, 0.2781], ["O", 0.7343, 0.8345, 0.1006], ["Si", 0.0956, 0.6282, 0.8036], ["O", 0.3443, 0.5308, 0.1788], ["O", 0.1249, 0.9166, 0.6978], ["O", 0.6851, 0.5421, 0.8718], ["N", 0.8819, 0.4194, 0.955], ["O", 0.9424, 0.1046, 0.0051], ["Si", 0.6161, 0.7794, 0.1593], ["Be", 0.8748, 0.9678, 0.3149], ["Si", 0.6173, 0.0893, 0.6261], ["O", 0.8642, 0.8247, 0.3441], ["O", 0.026, 0.1891, 0.194], ["Si", 0.3668, 0.5308, 0.0407], ["Be", 0.9393, 0.5756, 0.196], ["Be", 0.3544, 0.755, 0.3295], ["O", 0.1153, 0.5891, 0.6697], ["Be", 0.6052, 0.5172, 0.1146], ["Be", 0.1743, 0.7439, 0.4965], ["Si", 0.9975, 0.0777, 0.4914], ["O", 0.6222, 0.1476, 0.2711], ["O", 0.5004, 0.8238, 0.1058], ["Si", 0.218, 0.3122, 0.9911], ["O", 0.0716, 0.4965, 0.8525], ["Si", 0.0229, 0.9906, 0.014], ["O", 0.9345, 0.3203, 0.7519], ["O", 0.8105, 0.2521, 0.1289], ["O", 0.5898, 0.1946, 0.7107], ["Be", 0.5037, 0.3198, 0.2192], ["Be", 0.3602, 0.97, 0.8958], ["O", 0.5411, 0.4531, 0.2338], ["O", 0.9883, 0.6991, 0.8644], ["N", 0.4991, 0.0029, 0.6199], ["Be", 0.5555, 0.752, 0.3964], ["Be", 0.5562, 0.5192, 0.8824], ["O", 0.1469, 0.4985, 0.476], ["Be", 0.8217, 0.3808, 0.1043], ["Be", 0.3944, 0.4302, 0.737], ["N", 0.3257, 0.8667, 0.2575], ["O", 0.3358, 0.9202, 0.7712], ["O", 0.307, 0.422, 0.9792], ["O", 0.7291, 0.0236, 0.6749], ["O", 0.0598, 0.1369, 0.7297], ["O", 0.0878, 0.9845, 0.1368], ["Si", 0.7522, 0.7137, 0.574], ["O", 0.2706, 0.6824, 0.4167], ["Si", 0.4552, 0.9515, 0.4949], ["O", 0.9065, 0.668, 0.0805], ["Be", 0.7322, 0.8461, 0.3768], ["Be", 0.75, 0.9703, 0.1062], ["N", 0.3157, 0.89, 0.9999], ["Si", 0.2336, 0.8337, 0.7255], ["Si", 0.9378, 0.4408, 0.8248], ["O", 0.6651, 0.7721, 0.4824], ["O", 0.5808, 0.2915, 0.9048], ["Be", 0.5395, 0.591, 0.663], ["O", 0.9241, 0.9818, 0.5619], ["O", 0.649, 0.0424, 0.0709], ["Be", 0.292, 0.98, 0.3236], ["Be", 0.1319, 0.2917, 0.1751], ["O", 0.102, 0.3633, 0.0557], ["Be", 0.9848, 0.423, 0.0469], ["Si", 0.0521, 0.0071, 0.7749], ["Be", 0.62, 0.3134, 0.0248], ["O", 0.531, 0.9921, 0.3885], ["O", 0.1249, 0.7402, 0.0415], ["N", 0.4245, 0.0553, 0.147], ["O", 0.4, 0.3018, 0.7701], ["Be", 0.7831, 0.7093, 0.0952], ["O", 0.6641, 0.646, 0.1307], ["O", 0.6921, 0.4246, 0.0654], ["Si", 0.0135, 0.2511, 0.6641], ["O", 0.264, 0.7758, 0.6008], ["O", 0.9722, 0.6308, 0.3039], ["O", 0.3014, 0.1279, 0.6662], ["O", 0.6275, 0.8077, 0.2931], ["O", 0.4335, 0.0939, 0.8443], ["Si", 0.6438, 0.073, 0.3839], ["O", 0.6491, 0.1464, 0.5014], ["O", 0.2104, 0.2483, 0.8709], ["O", 0.3057, 0.4614, 0.6362], ["Be", 0.3986, 0.0328, 0.7158], ["O", 0.4902, 0.5178, 0.7657], ["O", 0.2964, 0.2443, 0.4717], ["Be", 0.7491, 0.5654, 0.7586], ["O", 0.1068, 0.9965, 0.9033], ["Si", 0.8416, 0.9448, 0.6674], ["O", 0.955, 0.204, 0.5449], ["O", 0.9225, 0.4525, 0.1621], ["Si", 0.0867, 0.0689, 0.2494], ["O", 0.4441, 0.8127, 0.4687], ["O", 0.5048, 0.5219, 0.0108], ["O", 0.8561, 0.6603, 0.5], ["O", 0.2456, 0.2272, 0.0999]]}, "structure_after_r2scan": {"lattice_angstrom": [[11.66, -0.268, -0.085], [-0.268, 11.402, -0.106], [-0.085, -0.106, 11.8]], "sites_fractional": [["Si", 0.9004, 0.1537, 0.1312], ["O", 0.4511, 0.6179, 0.5674], ["Si", 0.5091, 0.2244, 0.8179], ["Si", 0.245, 0.7601, 0.9683], ["O", 0.5479, 0.2565, 0.1185], ["O", 0.9422, 0.871, 0.9969], ["Be", 0.327, 0.1541, 0.1842], ["O", 0.1201, 0.339, 0.6448], ["N", 0.3583, 0.4644, 0.396], ["O", 0.1838, 0.3391, 0.286], ["Si", 0.2643, 0.1208, 0.5313], ["Si", 0.3861, 0.9083, 0.1324], ["Be", 0.3807, 0.5063, 0.5317], ["N", 0.2057, 0.7252, 0.8267], ["O", 0.3211, 0.6497, 0.9994], ["O", 0.8469, 0.0303, 0.186], ["Si", 0.989, 0.7405, 0.9917], ["Be", 0.3677, 0.7196, 0.532], ["O", 0.0545, 0.7688, 0.4616], ["O", 0.793, 0.8112, 0.6621], ["O", 0.7531, 0.9944, 0.384], ["Si", 0.2987, 0.3232, 0.3557], ["Si", 0.5603, 0.1159, 0.1528], ["O", 0.8635, 0.5164, 0.7403], ["Si", 0.9362, 0.7225, 0.4015], ["Si", 0.1637, 0.4687, 0.6083], ["Be", 0.2355, 0.5464, 0.4027], ["N", 0.9965, 0.0327, 0.3537], ["O", 0.328, 0.011, 0.4608], ["O", 0.4663, 0.6657, 0.32], ["Si", 0.4341, 0.5302, 0.2867], ["Be", 0.2906, 0.2185, 0.7687], ["O", 0.3945, 0.2655, 0.2723], ["O", 0.6734, 0.6163, 0.6528], ["Be", 0.7572, 0.471, 0.9524], ["O", 0.1357, 0.0738, 0.5233], ["O", 0.9184, 0.9652, 0.7793], ["O", 0.2242, 0.087, 0.2782], ["O", 0.732, 0.8403, 0.1031], ["Si", 0.0906, 0.6221, 0.8022], ["O", 0.3476, 0.5279, 0.177], ["O", 0.1224, 0.9082, 0.7043], ["O", 0.6876, 0.5445, 0.8718], ["N", 0.8777, 0.4125, 0.9514], ["O", 0.9408, 0.1043, 0.0076], ["Si", 0.6144, 0.7835, 0.1633], ["Be", 0.8723, 0.9715, 0.3144], ["Si", 0.6228, 0.0978, 0.6285], ["O", 0.8582, 0.8269, 0.3458], ["O", 0.0289, 0.1894, 0.1957], ["Si", 0.3698, 0.5307, 0.0411], ["Be", 0.9395, 0.5785, 0.1884], ["Be", 0.3516, 0.755, 0.3296], ["O", 0.1093, 0.5836, 0.6697], ["Be", 0.6081, 0.5203, 0.118], ["Be", 0.1725, 0.7422, 0.4927], ["Si", 0.0003, 0.0691, 0.4908], ["O", 0.6276, 0.155, 0.276], ["O", 0.498, 0.8208, 0.1086], ["Si", 0.2209, 0.3031, 0.9894], ["O", 0.0657, 0.4893, 0.8511], ["Si", 0.0204, 0.9914, 0.0128], ["O", 0.9312, 0.3055, 0.7507], ["O", 0.8142, 0.2538, 0.1279], ["O", 0.598, 0.2027, 0.7169], ["Be", 0.5045, 0.3232, 0.2218], ["Be", 0.3638, 0.9714, 0.8959], ["O", 0.5423, 0.4582, 0.2365], ["O", 0.9844, 0.6927, 0.8607], ["N", 0.501, 0.0088, 0.6209], ["Be", 0.5519, 0.7579, 0.3959], ["Be", 0.5575, 0.5244, 0.8847], ["O", 0.1486, 0.4926, 0.4778], ["Be", 0.8288, 0.3827, 0.0953], ["Be", 0.393, 0.4346, 0.7372], ["N", 0.3237, 0.8635, 0.255], ["O", 0.3374, 0.9186, 0.7716], ["O", 0.3116, 0.4166, 0.9778], ["O", 0.7343, 0.031, 0.671], ["O", 0.0668, 0.132, 0.7268], ["O", 0.0831, 0.9837, 0.1355], ["Si", 0.7473, 0.711, 0.5717], ["O", 0.2684, 0.6812, 0.4163], ["Si", 0.456, 0.9579, 0.495], ["O", 0.9011, 0.669, 0.0785], ["Be", 0.7303, 0.851, 0.3799], ["Be", 0.7464, 0.9767, 0.1093], ["N", 0.3181, 0.8899, 0.9986], ["Si", 0.2321, 0.8289, 0.7259], ["Si", 0.93, 0.4295, 0.8219], ["O", 0.6629, 0.7701, 0.4805], ["O", 0.5792, 0.3015, 0.9101], ["Be", 0.5373, 0.5963, 0.6654], ["O", 0.9236, 0.9722, 0.56], ["O", 0.6469, 0.0468, 0.0759], ["Be", 0.2925, 0.9793, 0.3204], ["Be", 0.1352, 0.2908, 0.171], ["O", 0.1044, 0.354, 0.0475], ["Be", 0.991, 0.4192, 0.0358], ["Si", 0.0537, 0.003, 0.7772], ["Be", 0.62, 0.3184, 0.0295], ["O", 0.5335, 1.0, 0.3927], ["O", 0.1213, 0.7362, 0.0356], ["N", 0.4254, 0.0561, 0.1519], ["O", 0.4038, 0.3042, 0.7676], ["Be", 0.7825, 0.7161, 0.1016], ["O", 0.6642, 0.65, 0.1399], ["O", 0.6971, 0.4317, 0.0677], ["Si", 0.0145, 0.2437, 0.665], ["O", 0.2613, 0.7744, 0.6004], ["O", 0.9554, 0.6308, 0.3015], ["O", 0.3049, 0.125, 0.6641], ["O", 0.6245, 0.8185, 0.2949], ["O", 0.4368, 0.0968, 0.843], ["Si", 0.6491, 0.0827, 0.3885], ["O", 0.6544, 0.158, 0.5065], ["O", 0.2171, 0.2362, 0.8705], ["O", 0.3058, 0.4629, 0.6363], ["Be", 0.401, 0.0326, 0.7155], ["O", 0.4888, 0.527, 0.7696], ["O", 0.2932, 0.2444, 0.471], ["Be", 0.7464, 0.5597, 0.7558], ["O", 0.1053, 0.9994, 0.9058], ["Si", 0.8402, 0.9463, 0.6658], ["O", 0.9596, 0.1961, 0.5441], ["O", 0.9377, 0.4534, 0.1504], ["Si", 0.0863, 0.0676, 0.2497], ["O", 0.4428, 0.8167, 0.468], ["O", 0.5077, 0.5279, 0.0128], ["O", 0.8516, 0.662, 0.5], ["O", 0.2467, 0.2229, 0.0996]]}, "run_times": ["r²SCAN and HSE06 on the channel's crystal in our DFT code (8 atoms): 26 s on 16 vCPUs (Intel Xeon).", "melt, quench and vibrations of the glass with PET-MAD, 6 runs (131 atoms): 1,897 to 3,023 s each on 4 vCPUs (AMD EPYC, Intel Xeon).", "r²SCAN relaxation of the glass in our DFT code, 6 runs (131 atoms): 101 to 487 s each on 16 vCPUs (AMD EPYC, Intel Xeon).", "levels of the glass in our DFT code, once with HSE06 and twice with dielectric-dependent PBE0, 6 runs (131 atoms): 268 to 465 s each on 16 vCPUs (AMD EPYC, Intel Xeon).", "melt and quench of the insulator on the channel with PET-MAD, 10 runs (249 atoms): 627 to 3,431 s each on 16 vCPUs (AMD EPYC, Intel Xeon).", "r²SCAN relaxation of the stack in our DFT code, 10 runs (249 atoms): 78 to 271 s each on 16 vCPUs (AMD EPYC, Intel Xeon)."]}